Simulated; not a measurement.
{"formula": "Y3Pd4Sn4", "space_group": "Immm", "property": "relaxed structure and formation energy", "method": {"name": "r²SCAN", "program": "dft", "known_error": "On alloys and other crystals with few anions or none in our tests, it missed measured formation enthalpies by 0.05 eV per atom and volumes by 1.5% on average. Its competing phases and elements may have used any of our builds. Put on one zero, their energies agreed within 0.13 meV per atom in nine of ten, but about one magnetic run in fifty ended in another state."}, "notes": ["A learned potential took the relaxation's first steps, and DFT finished it. No distortion of lower symmetry was looked for, except any that an order of spins or orbitals brings, so the crystal may be unstable against one.", "The values with spin–orbit coupling rest on a further run, with no atom moved. All the others leave it out.", "The hull is built from a list of measured and predicted phases of these elements, in the same method. Most of those were relaxed by a learned potential and then loosely by DFT, which in a few left the potential's cell as it was.", "In our tests the cohesive energies of 22 transition metals missed by 0.4 eV per atom on average, and a compound carries its elements' errors in proportion.", "The states at the Fermi level are averaged over about 0.1 eV.", "A label such as Y1 counts that element's sites, in the structure's order.", "The formation energy is relative to hcp Y (ferromagnetic in r²SCAN, unlike the real metal; the moments lower that metal by about 40 meV per Y atom), fcc Pd (ferromagnetic in r²SCAN, unlike the real metal; the moments lower that metal by about 10 meV per Pd atom) and grey Sn.", "Our list of phases has no other structure of this formula, so none was compared.", "r²SCAN puts grey tin, the reference for Sn, about 0.1 eV per atom too far below white tin, the metal (against the real difference in Mehl et al., arXiv:2010.07168). So a metal's formation energy can be about 0.1 eV too high for each Sn atom, as our fit to measured intermetallics also finds, with a wide scatter. That changes its energy above the hull only where elemental Sn is a competing phase."], "values": {"formation_energy_eV_per_atom": -0.872, "energy_above_hull_meV_per_atom": 28, "cohesive_energy_eV_per_atom": 4.67, "band_gap_eV": 0.0, "states_at_fermi_level_per_eV_per_atom": 0.62, "unenhanced_sommerfeld_coefficient_mJ_per_K2_per_mol_of_atoms": 1.46, "density_g_per_cm3": 8.15, "volume_Å3_per_atom": 21.62, "magnetic_order": "none", "formation_energy_with_spin_orbit_eV_per_atom": -0.871, "band_gap_with_spin_orbit_eV": 0.0, "states_at_fermi_level_with_spin_orbit_per_eV_per_atom": 0.62, "dimensions_of_bonding": 3, "is_polar": false, "nearest_neighbours_Å": {"Pd–Sn": 2.7, "Y–Sn": 3.13, "Y–Pd": 3.18}, "neighbours": {"Y1": "6 Sn at 3.13 Å [octahedron]", "Y2": "6 Pd (2 at 3.18 and 4 at 3.19 Å), 6 Sn (2 at 3.18 and 4 at 3.26 Å) and 1 Y at 3.82 Å [2 more Sn at 3.87 Å]", "Pd": "4 Sn (1 at 2.70, 2 at 2.71 and 1 at 2.72 Å), 3 Pd (1 at 2.98 and 2 at 3.12 Å) and 3 Y (1 at 3.18 and 2 at 3.19 Å)", "Sn1": "2 Pd at 2.72 Å, 1 Sn at 2.90 Å and 6 Y (2 at 3.13 and 4 at 3.26 Å)", "Sn2": "6 Pd (2 at 2.70 and 4 at 2.71 Å) and 3 Y (1 at 3.13 and 2 at 3.18 Å)"}, "lowest_mixture_of_other_formulas": [{"formula": "YPdSn", "space_group": "Pnma", "share_of_atoms": 0.818, "formation_energy_eV_per_atom": -0.989, "structure_is_from": "the Materials Project"}, {"formula": "PdSn", "space_group": "Pnma", "share_of_atoms": 0.182, "formation_energy_eV_per_atom": -0.503, "structure_is_from": "the Materials Project"}], "energy_above_that_mixture_meV_per_atom": 28}, "structure": {"cell": {"a": 4.408, "b": 7.353, "c": 14.675}, "sites": [["Y", "2a", 0, 0, 0], ["Y", "4j", 0.5, 0, 0.3698], ["Pd", "8l", 0, 0.2975, 0.3216], ["Sn", "4h", 0, 0.1972, 0.5], ["Sn", "4i", 0, 0, 0.2135]], "relaxed_in": "r²SCAN", "before_relaxation": {"source": "a guess, made by putting other elements into a structure that a learned potential had relaxed, and scaling its cell", "space_group": "Immm", "cell": {"a": 4.419, "b": 7.539, "c": 14.776}, "sites": [["Y", "2a", 0, 0, 0], ["Y", "4j", 0.5, 0, 0.3738], ["Pd", "8l", 0, 0.2975, 0.3251], ["Sn", "4h", 0, 0.1871, 0.5], ["Sn", "4i", 0, 0, 0.2171]]}}, "notes_on_the_results": {"notes": ["No lower state came from starting with parallel spins."]}, "run_times": {"relaxation_and_ground_state": ["The learned potential PET-MAD, first guess at the structure, which DFT may not use (11 atoms): 14 s on 4 vCPUs (AMD EPYC).", "r²SCAN single point, 4 runs (11 atoms): from 16 s (135 k-points, light settings) to 38 s (135 k-points, spin-polarised, light settings) on 4 vCPUs (Intel Xeon), summing to 1.7 min.", "r²SCAN single point (11 atoms, 432 k-points): 21 s on 16 vCPUs (Intel Xeon).", "r²SCAN relaxation (11 atoms, 160 k-points, 5 steps): 7 s on 16 vCPUs (AMD EPYC).", "r²SCAN single point with band energies (11 atoms, 192 k-points, bands at 175 k-points): 9 s on 16 vCPUs (AMD EPYC).", "r²SCAN single point with density of states (11 atoms, 80 k-points, 640-point k-mesh for the density of states): 20 s on 16 vCPUs (Intel Xeon).", "r²SCAN+SOC single point with density of states (11 atoms, 80 k-points, 640-point k-mesh for the density of states): 53 s on 16 vCPUs (Intel Xeon).", "Together these used 37 vCPU-minutes."]}}